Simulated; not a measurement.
{"formula": "YOF", "space_group": "P2_1/c", "property": "point defect", "of": {"defect": "Y vacancy"}, "method": {"name": "r²SCAN supercell at one k-point, searched from several starting structures in PBEsol, corrected for its size, and set against HSE06's band edges", "program": "VASP 6.6.1, with our DFT code for the band edges and the permittivity, and pydefect 0.10.1 for the correction", "known_error": "This sort of defect wasn't checked systematically, but donors' levels deeper than 0.1 eV were 0.4 eV from measured ones on average, and anion vacancies' 0.6 eV, and localised holes were up to 0.8 eV too deep; formation energies were 0.5 eV off for Schottky and Frenkel pairs, nearly all in halides, and a like calculation of neutral oxygen vacancies was 0.8 eV off."}, "notes": ["Charges from +3 to −3 were calculated, in a supercell of 72 atoms whose images lie 10.2 Å apart. There, at one mean-value k-point, away from Γ, VASP relaxed 65 defect structures with PBEsol, and then, with r²SCAN, the best at each charge that the defect held. A relaxation stops, often at its first step in the second functional, once it is predicted to gain under 4 meV more in the first or 8 meV in the second, and that gain is counted. One that runs out of steps may have up to 50 meV left. The size correction (after Kumagai and Oba) uses a static permittivity of 7.5 to 11.3 by axis.", "The remaining notes are on the crystal's structure and ground state.", "The gap in r²SCAN is typically 20 to 30% too narrow, by our tests."], "caution": "Some of these results are doubtful; see the notes after them.", "structure": {"cell": {"a": 5.607, "b": 5.502, "c": 5.596, "beta": 99.7}, "sites": [["Y", "4e", 0.1953, 0.0245, 0.2863], ["O", "4e", 0.036, 0.7478, 0.51], ["F", "4e", 0.4468, 0.1868, 0.6422]], "relaxed_in": "r²SCAN", "starting_structure": "a calculated one from the Alexandria database"}, "values": {"host_band_gap_eV": 6.66, "stable_charges": null, "transition_levels": [{"charges": "-1/-2", "above_valence_band_eV": null, "below_conduction_band_eV": null}, {"charges": "-2/-3", "above_valence_band_eV": 2.68, "below_conduction_band_eV": 3.98, "kind": "hole localised at the defect"}], "formation_energy_with_fermi_level_at_valence_band_top_eV": {"+3": 3.9, "+2": 4.0, "+1": 4.83, "-1": null, "-2": 9.46, "-3": 12.14}, "formation_energy_with_fermi_level_in_mid_gap_eV": 2.15, "growth_for_these_energies": {"favours_the_defect": "most", "chemical_potentials_from_elements_at_0_K_eV": {"Y": -8.21}, "in_equilibrium_with": ["O₂ gas at 1000 K and 1 bar", "solid Y₃O₂F₅ (structure by analogy)"]}, "opposite_growth": {"chemical_potentials_from_elements_at_0_K_eV": {"Y": 0.0}, "in_equilibrium_with": ["elemental Y"], "adds_to_formation_energy_eV": 8.21}, "unpaired_electrons": {"-2": 1, "-3": 0}, "capture_of_a_carrier": {"charge_before": -2, "captures": "electron", "zero_phonon_line_eV": 3.98, "relaxation_energy_eV": 1.32, "mean_phonon_energy_meV": 49, "huang_rhys_factor": 27.2, "classical_barrier_to_nonradiative_capture_eV": 1.34, "emission_peak_if_radiative_eV": 2.66, "emission_width_at_300_K_eV": 0.7}}, "ground_state": {"method": "r²SCAN", "program": "our DFT code", "energy_above_hull_meV_per_atom": 6, "magnetic_order": "none"}, "notes_on_the_results": {"notes": ["Aligned by the mean electrostatic potential, HSE06's valence-band top lies 0.74 eV below r²SCAN's, and its conduction-band bottom 0.32 eV above r²SCAN's, whose gap is 5.60 eV with the supercell's settings. Unless it is said below, a deep level stays put while those edges move, so its depth changes by that edge's shift.", "The level (−1/−2) isn't given: a further hole may well be held like the one before it, but this method can't show how deeply. At the level (−2/−3) the hole is localised on a single O (one with 3 Y neighbours). Its energy is taken from the orbital that it empties, in the distorted cell with that orbital filled, since r²SCAN would spread it out, and moves with the valence-band top from r²SCAN to HSE06.", "At a charge of −3, its 4 nearest O (at first 2.23 to 2.28 Å away) move about 0.25 Å outwards, and its 3 nearest F (at first 2.30 to 2.41 Å away) move about 0.25 Å outwards. At a charge of +1, one O atom nearby moves 2.3 Å, into the empty site, and then has 2 O at 1.47 Å. At a charge of +2, with one unpaired electron and 86% of the atoms' spin on three O, one O atom nearby moves 2.4 Å, into the empty site, and then has 2 O at 1.38 Å. At a charge of +3, one O atom nearby moves 2.2 Å, and then has 1 O at 1.38 Å, while one other O atom moves 1.4 Å towards the site, and 4 atoms have between them formed 2 O–O bonds of 1.37 Å. At a charge of −2 the defect has the localised hole. 74% of its orbital is on one O. The O's 3 bonds to Y, of 2.13 to 2.16 Å, lengthen by between 0.11 and 0.18 Å.", "At a charge of −2 the defect can capture an electron from the conduction-band bottom, which frees 3.98 eV. The atoms then move, by 2.5 amu^½ Å in mass-weighted distance, and give 1.32 eV to phonons, so the emission peaks at 2.66 eV. Of that relaxation, 0.44 eV is the correction for the cell's size, mostly for the ions' polarisation beyond it. The motion and its forces are only those within the cell. By the forces that set off that motion, the phonons' mean energy is 49 meV, and so the Huang–Rhys factor is 27. That makes the band 0.60 eV wide at half its height in the cold, and 0.70 eV at 300 K. The two states' parabolas cross 1.3 eV up, which is the classical barrier to capture without light. Any error in HSE06's gap passes into these energies. Stiff modes rule the phonons' mean energy, so the Huang–Rhys factor is a lower bound. The electron is taken from its band's edge, though by this method it first traps itself in this crystal, by 0.60 eV, which would lower the zero-phonon line by as much. In our tests in GaN, this method's emission peaks were 0.15 to 0.9 eV too low.", "At a charge of −1 at least one starting structure didn't settle, or rearranged the whole cell, and is left out. At a charge of −1 or above, the vacancy's holes can bond the anions around it in many ways. So further starting structures brought those anions together, or moved one towards the empty site. The most promising new structures, if any, were also relaxed in r²SCAN, and count where it finds them clearly lower. A still lower one isn't ruled out.", "These further numbers aren't settled. A state at a charge of −1 isn't counted, since this method can't put a further, loosely held hole on the same footing as the trapped first one. If it is counted, then by r²SCAN's own states, at +3, +2, +1, 0, −1, −2 and −3, without the trapped one, (0/−1) lies 1.65 eV above the valence-band top, and (−1/−2) lies 1.83 eV above the valence-band top.", "By this method a hole also traps itself in the perfect crystal, by 0.79 eV, so no more than the rest of its depth binds it to the defect. Whether a charge more positive than −1 is stable isn't known, since that turns on an energy that this method can't give.", "These numbers aren't settled, and are only for information. The charges that came out stable are +3, +2, +1, −2 and −3. With the Fermi level at the valence-band top, the formation energy came out at 6.44 eV at a charge of 0 and 9.21 eV or less at −1. A bound isn't a run's energy, but that of the next charge with a weakly bound carrier added. Counted from the valence-band top, the runs put the level (+3/+2) at 0.10 eV, the level (+2/+1) at 0.83 eV and the level (+1/−2) at 1.54 eV.", "F₂ and O₂ are taken as no richer than at 1000 K and 1 bar, and all else is at 0 K. With the Fermi level less than 2.61 eV below the conduction-band bottom its energy is below zero, so it would form until it had pushed the Fermi level back.", "The size correction reaches 2.3 eV, so the energy at a charge of −3 is less sure. Only the nearest neighbours are listed, so longer bonds may be left out. HSE06 often makes so wide a gap too narrow, by a few tenths of an eV or, in the widest, by over 2 eV, so levels may lie further from one edge or both than is given, and one just inside the true gap may be missed. The edges' error also passes into the formation energies of charged states, and of those with a shallow or localised carrier.", "The remaining notes are on the crystal's structure and ground state.", "The crystal lies 6 meV per atom above another structure of this formula, a measured one (COD 2106385) in space group R-3m."]}, "run_times": {"this_property": ["Our DFT code, r²SCAN single point (12 atoms, 60 k-points): 8 s on 4 vCPUs (AMD EPYC).", "Our DFT code, HSE06 single point with band energies (12 atoms, 36 k-points, bands at 5 k-points): 42 s on 16 vCPUs (AMD EPYC).", "Our DFT code, r²SCAN single point with band energies (12 atoms, 126 k-points, bands at 4 k-points): 10 s on 4 vCPUs (AMD EPYC).", "Our DFT code, r²SCAN DFPT Γ-point phonons, permittivity and Born charges with their ground state (12 atoms, 60 k-points, further k-points of its own for the field's response): 19 s on 16 vCPUs (AMD EPYC).", "pydefect, finite-size charge corrections, 76 runs: 2 to 4 s each on 4 vCPUs, summing to 3.1 min.", "Its runs, timed or not, include those on the perfect crystal, and any on an element, but not those behind its hull of competing phases."]}}